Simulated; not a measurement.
{"formula": "Nb6SnSb", "space_group": "Amm2", "property": "orbital make-up of the electronic states", "method": {"name": "r²SCAN, with Löwdin's projections of the states", "program": "our DFT code", "known_error": "In our tests on 61 crystals, our DFT code and VASP agreed within 0.05 eV on a centre and 1 point on a share nine times in ten, but another choice of orbitals often changes a share by 10 to 60% of itself, and typically moves a centre by 0.1 eV, or by 0.3 for an early metal's d and 0.7 for a metal's p."}, "notes": ["Our DFT code projects the states on free atoms' orbitals, made orthogonal by Löwdin's method, and our own script averages over energy, so counts and shares are approximate.", "A shell's centre is the mean energy of the middle 80% of its filled states, over all its element's atoms, and its marks are the means around their 10% and 90% points. Its count includes its share of the bonds, so a formally empty shell has one too.", "Energies are from the Fermi level, and states are counted down to −17 eV. A shell may have gaps between its marks, so its centre is a mean and needn't be a level. Weight in a distant band can pull a mark far out, and the centre too.", "Densities of states are of both spins, and are converged to about 5%, except beside narrow peaks and in dips. Those at the Fermi level are averaged over about 0.1 eV, so beside a steep edge they take in its tail.", "The rest of the states lies in shells that aren't named, such as most elements' outer s, or in no orbital, as between the atoms. Most metals' empty p shells aren't projected on, so their neighbours' counts and shares take in part of that weight.", "These states are calculated without spin–orbit coupling, which would split Sb 5p and Sn 5p."], "structure": {"cell": {"a": 4.849, "b": 6.272, "c": 9.849}, "sites": [["Nb", "2a", 0, 0, 0], ["Nb", "2b", 0.5, 0, 0.2696], ["Nb", "4d", 0, 0.245, 0.2321], ["Nb", "4e", 0.5, 0.2455, 0.0366], ["Sn", "2a", 0, 0, 0.48], ["Sb", "2b", 0.5, 0, 0.7881]], "relaxed_in": "r²SCAN", "starting_structure": "a calculated one from the Alexandria database"}, "values": {"filled_shells": {"Nb 4d": {"electrons_per_atom": 4.3, "centre_eV": -2.12, "lower_mark_eV": -4.6, "upper_mark_eV": -0.6}, "Sn 5s": {"electrons_per_atom": 1.2, "centre_eV": -8.63, "lower_mark_eV": -9.0, "upper_mark_eV": -5.8}, "Sn 5p": {"electrons_per_atom": 2.9, "centre_eV": -3.37, "lower_mark_eV": -5.3, "upper_mark_eV": -1.1}, "Sb 5s": {"electrons_per_atom": 1.4, "centre_eV": -10.92, "lower_mark_eV": -11.3, "upper_mark_eV": -8.1}, "Sb 5p": {"electrons_per_atom": 3.4, "centre_eV": -4.4, "lower_mark_eV": -5.7, "upper_mark_eV": -1.8}}, "states_at_the_fermi_level_per_eV_per_atom": 0.54, "mean_states_per_eV_per_atom_in_ranges_from_the_fermi_level": {"−1.5 to 0 eV": 0.85, "−0.3 to 0 eV": 0.53, "0 to 0.3 eV": 0.59, "0 to 1.5 eV": 0.69}, "shares_at_the_fermi_level_percent": {"Nb 4d": 86, "Sn 5p": 5, "Sb 5p": 4, "the rest": 5}, "states_at_the_fermi_level_per_eV_per_atom_of_its_element": {"Nb 4d": 0.62, "Sn 5s": 0.014, "Sn 5p": 0.21, "Sb 5s": 0.015, "Sb 5p": 0.15}}, "ground_state": {"method": "r²SCAN", "program": "our DFT code", "energy_above_hull_meV_per_atom": 89, "magnetic_order": "none"}, "notes_on_the_results": {"notes": ["Within 1.5 eV of the Fermi level the density of states, per eV and atom and averaged over about 0.1 eV, is highest (1.31) at the lower end of that range. Within 1.5 eV of the Fermi level it is lowest (0.46) at −0.10 eV.", "The remaining notes are on the crystal's structure and ground state.", "The crystal lies 89 meV per atom above another structure of this formula, one from OQMD in space group Pm-3."]}, "run_times": {"this_property": ["Our DFT code, r²SCAN single point with density of states (8 atoms, 392 k-points, 2,366-point k-mesh for the density of states): 27 s on 16 vCPUs (AMD EPYC)."]}}